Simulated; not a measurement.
{"formula": "TiVMo3", "space_group": "Cmcm", "property": "electric field gradients and quadrupole couplings", "method": {"name": "r²SCAN", "program": "dft", "known_error": "In our tests on 74 crystals, 83 quadrupole couplings of various elements lay typically 10% from the measured ones, and within 25% four times in five, though small ones can be far off."}, "notes": ["The gradients are for atoms at rest. Vzz is the tensor's principal value of largest size. A coupling is the size of eQVzz/h, for the isotope's tabulated quadrupole moment Q (Stone, IAEA, INDC(NDS)-0833, 2021). A site's number counts its element's sites in the structure's order."], "caution": "Some of these results are doubtful; see the notes after them.", "structure": {"cell": {"a": 4.359, "b": 15.532, "c": 4.461}, "sites": [["Ti", "4c", 0, 0.0524, 0.25], ["V", "4c", 0, 0.247, 0.25], ["Mo", "4c", 0, 0.4465, 0.25], ["Mo", "4c", 0, 0.6536, 0.25], ["Mo", "4c", 0, 0.8485, 0.25]], "relaxed_in": "r²SCAN", "starting_structure": "a calculated one from the Alexandria database"}, "values": {"sites": {"Ti": {"Vzz_1e21_V_per_m2": -0.78, "asymmetry": 0.28, "isotope": "49Ti", "quadrupole_coupling_size_MHz": 4.66, "highest_NQR_line_MHz": 0.991}, "V": {"Vzz_1e21_V_per_m2": -0.67, "asymmetry": 0.54, "Vzz_axis": "along b", "isotope": "51V", "quadrupole_coupling_size_MHz": 0.842, "highest_NQR_line_MHz": 0.175}, "Mo1": {"Vzz_1e21_V_per_m2": -2.96, "asymmetry": 0.19, "isotope": "95Mo", "quadrupole_coupling_size_MHz": 1.58, "highest_NQR_line_MHz": 0.469}, "Mo2": {"Vzz_1e21_V_per_m2": 2.58, "asymmetry": 0.99, "isotope": "95Mo", "quadrupole_coupling_size_MHz": 1.37, "highest_NQR_line_MHz": 0.364}, "Mo3": {"Vzz_1e21_V_per_m2": 1.04, "asymmetry": 0.02, "isotope": "95Mo", "quadrupole_coupling_size_MHz": 0.556, "highest_NQR_line_MHz": 0.167}}}, "ground_state": {"method": "r²SCAN", "program": "dft", "energy_above_hull_meV_per_atom": 35, "magnetic_order": "none"}, "notes_on_the_results": {"notes": ["By Löwdin's projections, V's d orbitals hold 3.89 electrons, and dxy + dx²−y² − (dxz + dyz)/2 − dz² is −0.03, with z along the axis of Vzz. These counts move charge from anions to cations, so they compare only between sites with like neighbours, and to about 0.03 electron. A positive imbalance makes Vzz more positive, but uneven p orbitals, which aren't counted, often outweigh it.", "At Ti, Mo1, Mo2 and Mo3, a coarser mesh of k-points may change the gradient by up to a quarter, or by 0.04 × 10²¹ V/m² where it is small.", "Where the asymmetry is near 1, Vzz's sign and axis say little."]}, "run_times": {"this_property": ["r²SCAN single point with electric field gradients, 2 runs (10 atoms): 14 s (1,200 k-points) and 23 s (2,688 k-points) on 16 vCPUs (AMD EPYC).", "r²SCAN single point (10 atoms, 576 k-points): 38 s on 4 vCPUs (AMD EPYC).", "Together these used 12 vCPU-minutes."]}}